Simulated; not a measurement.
{"formula": "Sb2Te2S", "space_group": "R-3m", "property": "point defect", "of": {"defect": "S on Sb's site"}, "method": {"name": "HSE06 supercell at one k-point, with the atoms held where r²SCAN+rVV10 left them after a search in PBEsol, and corrected for its size", "program": "VASP 6.6.1, with our DFT code for the band gap and the permittivities, and pydefect 0.10.1 for the correction", "known_error": "This sort of defect wasn't checked systematically, but donors' levels deeper than 0.1 eV were 0.3 eV from measured ones on average, and anion vacancies' 0.5 eV."}, "notes": ["Charges from +1 to −1 were calculated, in a supercell of 50 atoms whose images lie 11.0 Å apart. There, at one mean-value k-point, away from Γ, VASP relaxed nine defect structures with PBEsol, and then, with r²SCAN+rVV10, the best at each charge that the defect held. A relaxation stops, often at its first step in the second functional, once it is predicted to gain under 4 meV more in the first or 8 meV in the second, and that gain is counted. One that runs out of steps may have up to 50 meV left. The size correction (after Kumagai and Oba) uses a static permittivity of 17 to 156 by axis, from our DFT code's perturbation theory with r²SCAN. That functional gives this crystal a direct gap of only 0.30 eV, so the permittivity is a rough one, from a coarse k-mesh that avoids the points of high symmetry.", "Only the nearest neighbours are listed, so longer bonds may be left out.", "A shallow level's depth isn't the hybrid's own, since the model takes its mass and permittivity from the study in r²SCAN.", "The remaining notes are on the crystal's structure and ground state.", "Without spin–orbit coupling, a narrow gap in r²SCAN+rVV10 of a compound of Sb, Te, Hg or Tl can be too wide as well as too narrow.", "With spin–orbit coupling a gap in r²SCAN+rVV10 is usually too narrow, so it needn't be nearer the real one than the gap without."], "structure": {"cell": {"a": 4.156, "c": 30.055}, "sites": [["Sb", "6c", 0, 0, 0.3887], ["Te", "6c", 0, 0, 0.2199], ["S", "3a", 0, 0, 0]], "relaxed_in": "r²SCAN+rVV10", "starting_structure": "a calculated one from the Alexandria database"}, "values": {"host_band_gap_eV": 0.46, "stable_charges": [0, -1], "transition_levels": [{"charges": "0/-1", "above_valence_band_eV": 0.0, "below_conduction_band_eV": 0.46, "kind": "shallow acceptor"}]}, "ground_state": {"method": "r²SCAN+rVV10", "program": "our DFT code", "energy_above_hull_meV_per_atom": 2, "magnetic_order": "none"}, "notes_on_the_results": {"notes": ["VASP then ran HSE06 on three of the defect's structures and on the perfect cell, with the atoms held. Those are the states that were stable in r²SCAN or might become so, and the hybrid hasn't tested any other charge. The valence-band top is the perfect cell's highest level, moved by r²SCAN's step from its k-point to the true top, and the gap of 0.5 eV is HSE06's by our DFT code. Spin–orbit coupling is left out, and may narrow that gap by up to a few tenths of an eV.", "As the Fermi level rises through the gap, the defect's charge goes from 0 to −1. (0/−1) is shallow: no deeper state of its hole was found, and a hydrogen-like model with a calculated band mass of 0.17 free-electron masses binds it by under 0.01 eV. No positive state was found to be stable in the gap (though the crossing (+1/−1) lies only 0.11 eV inside the valence band).", "Counting from the valence-band top, the study from r²SCAN+rVV10's energies, in the same gap, has (0/−1) shallow, under 0.01 eV from the valence-band top by a hydrogen-like model.", "At a charge of −1, it has 2 Te at 2.44 Å, where Sb had 3 S at 2.92 Å and 3 Te at 2.97 Å (of which 1 Te is now 3.40 Å away and 3 S are now 3.21 to 3.50 Å away), and lies 0.7 Å off the site."]}, "run_times": {"this_property": ["Our DFT code, r²SCAN single point, 2 runs (5 atoms): 6 s (100 k-points) and 8 s (338 k-points) on 4 vCPUs (AMD EPYC).", "Our DFT code, r²SCAN single point with band energies, 4 runs (5 atoms): from 4 s (121 k-points, bands at 4 k-points) to 7 s (169 k-points, bands at 88 k-points) on 4 vCPUs (AMD EPYC), summing to 23 s.", "Our DFT code, HSE06 single point with band energies (5 atoms, 100 k-points, bands at 4 k-points): 38 s on 16 vCPUs (AMD EPYC).", "Our DFT code, r²SCAN DFPT permittivity and Born charges with their ground state (5 atoms, 64 k-points): 3.6 min on 4 vCPUs (AMD EPYC).", "Our DFT code, r²SCAN DFPT Γ-point phonons with their ground state (5 atoms, 64 k-points): 7.0 min on 4 vCPUs (AMD EPYC).", "pydefect, finite-size charge corrections, 10 runs: 2 to 4 s each on 4 vCPUs (AMD EPYC), summing to 31 s.", "Its runs, timed or not, include those on the perfect crystal, and the semilocal search for the defect's structures."]}}